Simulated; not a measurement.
{"formula": "Zr2Ti3Ir", "space_group": "P6_3/mmc", "property": "optical response and colour of a metal", "method": {"name": "r²SCAN", "program": "dft", "known_error": "In our tests on 21 metals, its reflectance near 633 nm missed the measured one by 4 percentage points in the median, but by 19 to 28 in copper, TiN and AuAl₂, and in an earlier test by 38 in VN."}, "notes": ["The spectrum is that of independent particles, without local fields or spin–orbit coupling. The free electrons' damping isn't calculated, but taken as 0.1 eV. The transitions between bands are smeared by 0.1 eV, and their lifetimes, which would smooth peaks and dips, are left out.", "A reflectance is a flat surface's at normal incidence, and the colour is that of its mirror reflection in daylight. They and ε are means over polarisations. The film is free-standing and has that mean ε, and the sunlight is AM1.5G. The sphere is far smaller than the wavelength, and a value for a range is a mean over photon energy.", "The lowest plasmon is taken as the first energy at which ε₁ rises through zero with an ε₂ under 2, or under 5 if that zero is sharp. The strongest peak of energy loss can lie far higher. Over 8 eV ε₁ often grazes zero, so the plasmon can be many eV wide, and another zero could have counted. Its energy hasn't been tested against measurement."], "values": {"unscreened_plasma_energy_of_free_electrons_eV": 2.43, "polarisation_of_plasmon_and_onset": "none, as they are those of the mean ε", "lowest_plasmon_eV": 17.52, "interband_onset_eV": null, "reflectance_percent": {"450 nm": 49, "550 nm": 53, "633 nm": 62, "650 nm": 64}, "permittivity_at_633_nm": {"ε1": -8.1, "ε2": 21}, "interband_ε2": {"0.5 eV": 94, "0.75 eV": 70, "1 eV": 56, "1.25 eV": 46, "1.5 eV": 37, "2 eV": 20, "3 eV": 18, "5 eV": 12}, "plasmonic_quality_−ε1/ε2_at_633_nm": 0.39, "colour_CIELAB": {"L*": 79, "a*": 5, "b*": 6, "C*": 8}, "sunlight_absorbed_by_an_opaque_piece_percent": 38, "daylight_through_a_10_nm_film_percent": 25, "width_of_hyperbolic_range_eV": 0.0, "absorption_of_a_small_sphere_in_water_um2_per_um3": {"400 to 700 nm": 15, "700 to 1350 nm": 3.6}, "mean_interband_ε2_from_800_to_2500_nm": 58}, "structure": {"cell": {"a": 5.603, "c": 8.095}, "sites": [["Zr", "4f", "1/3", "2/3", 0.0649], ["Ti", "6h", 0.8314, 0.6628, 0.25], ["Ir", "2a", 0, 0, 0]], "relaxed_in": "r²SCAN", "starting_structure": "a guess, made by putting other elements into another crystal's structure, and relaxing or resizing it with learned potentials"}, "ground_state": {"method": "r²SCAN", "program": "dft", "energy_above_hull_meV_per_atom": 13, "magnetic_order": "none"}, "notes_on_the_results": {"notes": ["The mean ε₁ first rises through zero at 0.29 eV, but with an ε₂ of 171 that is too damped to count as a plasmon. The lowest zero that is sharp, or has little loss, is the plasmon at 17.52 eV.", "The mean ε₂ of the transitions between bands is already over 1 at 0.3 eV, the lowest energy that is looked at, so no onset is given. A clear window, in which it stays under 1 just above the plasmon, is looked for only where the plasmon lies under 5 eV.", "At 633 nm, depending on the polarisation, it reflects 61% across c and 66% along c, a contrast of 6 points by the unrounded values.", "The absorption of a small sphere of it in water has no strong, clear peak between 0.5 and 5 eV, but rises to 43 μm² per μm³ by 5 eV. The sphere's plasmon needs ε₁ near −3.5 and a small ε₂.", "From 0.36 eV to 1.09 eV, ε₁ is negative for one polarisation and positive for another, and that is the widest of several such stretches. But to count as hyperbolic it has to be larger in size than ε₂ in both, and no such range is 0.05 eV wide. Within that stretch it comes nearest at 0.68 eV, where ε is −10 + 71i across c and 28 + 93i along c.", "The remaining notes are on the crystal's structure and ground state.", "The crystal lies 13 meV per atom above another structure of this formula, one built by analogy with a form of Zr₂V₃Ir, in space group R-3m."]}, "run_times": {"this_property": ["r²SCAN single point with independent-particle optics (12 atoms, 384 k-points, 203 bands, k·p interpolation between the k-points): 2.7 min on 4 vCPUs (Intel Xeon)."]}}